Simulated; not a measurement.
{"formula": "BaAu2As2", "space_group": "C2/m", "property": "relaxed structure and formation energy", "method": {"name": "r²SCAN", "program": "dft", "known_error": "On compounds other than oxides and halides in our tests, it missed measured formation enthalpies by 0.06 eV per atom and volumes by 1.6% on average. Its competing phases and elements may have used any of our builds. Put on one zero, their energies agreed within 0.13 meV per atom in nine of ten, but about one magnetic run in fifty ended in another state."}, "notes": ["A learned potential took the relaxation's first steps, and DFT finished it. No distortion of lower symmetry was looked for, except any that an order of spins or orbitals brings, so the crystal may be unstable against one.", "The values with spin–orbit coupling rest on a further run, with no atom moved. All the others leave it out.", "The hull is built from a list of measured and predicted phases of these elements, in the same method. Most of those were relaxed by a learned potential and then loosely by DFT, which in a few left the potential's cell as it was.", "In our tests the cohesive energies of 22 transition metals missed by 0.4 eV per atom on average, and a compound carries its elements' errors in proportion.", "The states at the Fermi level are averaged over about 0.1 eV.", "The formation energy is relative to bcc Ba, fcc Au and black As (not its usual form)."], "structure": {"cell": {"a": 6.912, "b": 6.589, "c": 6.165, "beta": 123.57}, "sites": [["Ba", "2a", 0, 0, 0], ["Au", "4h", 0, 0.2155, 0.5], ["As", "4i", 0.4144, 0, 0.7514]], "relaxed_in": "r²SCAN", "before_relaxation": {"source": "a calculated one from the Alexandria database", "space_group": "C2/m", "cell": {"a": 6.869, "b": 6.673, "c": 6.261, "beta": 122.92}, "sites": [["Ba", "2a", 0, 0, 0], ["Au", "4h", 0, 0.2176, 0.5], ["As", "4i", 0.4133, 0, 0.7525]]}}, "values": {"formation_energy_eV_per_atom": -0.585, "energy_above_hull_meV_per_atom": 90, "cohesive_energy_eV_per_atom": 3.51, "band_gap_eV": 0.0, "states_at_fermi_level_per_eV_per_atom": 0.17, "unenhanced_sommerfeld_coefficient_mJ_per_K2_per_mol_of_atoms": 0.39, "density_g_per_cm3": 9.67, "volume_Å3_per_atom": 23.4, "magnetic_order": "none", "formation_energy_with_spin_orbit_eV_per_atom": -0.583, "band_gap_with_spin_orbit_eV": 0.0, "states_at_fermi_level_with_spin_orbit_per_eV_per_atom": 0.17, "dimensions_of_bonding": 3, "is_polar": false, "nearest_neighbours_Å": {"As–As": 2.61, "Au–As": 2.7, "Ba–Au": 3.39}, "neighbours": {"Ba": "8 Au (4 at 3.39 and 4 at 3.63 Å) and 6 As (2 at 3.45 and 4 at 3.54 Å) [4 more As at 3.87 to 3.93 Å]", "Au": "4 As (2 at 2.70 and 2 at 2.78 Å), 1 Au at 2.84 Å and 4 Ba (2 at 3.39 and 2 at 3.63 Å) [2 more Au at 3.49 Å]", "As": "1 As at 2.61 Å, 4 Au (2 at 2.70 and 2 at 2.78 Å) and 3 Ba (1 at 3.45 and 2 at 3.54 Å)"}, "lowest_mixture_of_other_formulas": [{"formula": "BaAu2As4", "space_group": "Fddd", "share_of_atoms": 0.467, "formation_energy_eV_per_atom": -0.517, "structure_is_by_analogy": true}, {"formula": "BaAuAs", "space_group": "P6_3/mmc", "share_of_atoms": 0.4, "formation_energy_eV_per_atom": -1.085, "structure_is_from": "the Materials Project"}, {"formula": "Au", "share_of_atoms": 0.133}], "energy_above_that_mixture_meV_per_atom": 90}, "notes_on_the_results": {"notes": ["Through its 6 As, Ba shares edges with 6 Ba and 4 Au, and corners with 16 Au. Through its 4 As, Au shares edges with 2 Ba and 4 Au, and corners with 8 Ba and 4 Au (Au–As–Au 121°).", "Another structure of this formula, one built by analogy in space group P2_1/m, lies 36 meV per atom below the crystal. That structure has a formation energy of −0.621 eV per atom and 23.2 Å³ per atom, and is listed with 10 atoms in its primitive cell. On its own mesh of k-points, that structure's gap is zero in r²SCAN.", "No lower state came from starting with parallel spins.", "It has no gap, as the valence and conduction bands overlap, by at least 0.61 eV.", "With spin–orbit coupling it has no gap, as the valence and conduction bands overlap by at least 0.63 eV. Without it there is none, as they overlap by at least 0.61 eV. The two overlaps come from different k-points, so a change in them needn't all be the coupling's."]}, "run_times": {"relaxation_and_ground_state": ["The learned potential PET-MAD, first guess at the structure, which DFT may not use (5 atoms): 11 s on 4 vCPUs (Intel Xeon).", "r²SCAN single point, 5 runs (5 atoms): from 14 s (75 k-points, spin-polarised) to 38 s (768 k-points) on 4 vCPUs (Intel Xeon), summing to 99 s.", "r²SCAN relaxation (5 atoms, 360 k-points, 8 steps): 10 s on 16 vCPUs (AMD EPYC).", "r²SCAN single point with band energies, 2 runs (5 atoms, 384 k-points): 28 s (bands at 1,774 k-points) and 36 s (bands at 521 k-points) on 16 vCPUs (Intel Xeon).", "r²SCAN single point with band energies, 2 runs (5 atoms, 384 k-points): 20 s (bands at 52 k-points) and 21 s (bands at 60 k-points) on 4 vCPUs (Intel Xeon).", "r²SCAN single point with density of states (5 atoms, 180 k-points, 1,440-point k-mesh for the density of states): 10 s on 16 vCPUs (Intel Xeon).", "r²SCAN+SOC single point with density of states (5 atoms, 180 k-points, 1,440-point k-mesh for the density of states): 44 s on 16 vCPUs (Intel Xeon).", "r²SCAN+SOC single point with band energies (5 atoms, 180 k-points, bands at 14 k-points): 17 s on 16 vCPUs (Intel Xeon).", "Together these used 49 vCPU-minutes."]}}